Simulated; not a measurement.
{"formula": "AgZn3Ga4", "space_group": "C2/m", "property": "plasma frequency and Fermi velocity", "method": {"name": "r²SCAN", "program": "The DFT code and BoltzTraP2 26.3.1", "known_error": "In our tests on 28 metals, its plasma frequencies missed the measured ones by 13% in the median and were mostly too high, most of all in the magnets Fe and FeSn, at 1.7 and 2.6 times the measured."}, "notes": ["BoltzTraP2 interpolated the bands from 9977 irreducible k-points. The sums over the Fermi surface are at 300 K, without spin–orbit coupling. The plasma frequency is Drude's, unscreened. All electrons are taken to have one mean free path λ, which isn't calculated. Correlations that make electrons heavier are left out."], "values": {"plasma_frequency_eV": 8.07, "rms_fermi_velocity_1e5_m_per_s": 12.0, "resistivity_times_mean_free_path_1e-16_ohm_m2": 9.63, "lowest_plasma_frequency_eV": 5.89, "highest_plasma_frequency_eV": 9.44, "resistivity_times_mean_free_path_along_best_axis_1e-16_ohm_m2": 7.36, "resistivity_times_mean_free_path_along_worst_axis_1e-16_ohm_m2": 16.6}, "structure": {"cell": {"a": 21.22, "b": 2.845, "c": 4.577, "beta": 104.28}, "sites": [["Ag", "2a", 0, 0, 0], ["Zn", "2d", 0, 0.5, 0.5], ["Zn", "4i", 0.3852, 0, 0.0534], ["Ga", "4i", 0.1166, 0, 0.4597], ["Ga", "4i", 0.2275, 0, 0.2277]], "relaxed_in": "r²SCAN", "starting_structure": "a calculated one from the Alexandria database"}, "ground_state": {"method": "r²SCAN", "program": "dft", "energy_above_hull_meV_per_atom": 104, "magnetic_order": "none"}, "notes_on_the_results": {"notes": ["The plasma frequency is 9.44 eV along b, 8.45 at 19° from c and 5.89 at 19° from the normal to the bc plane, with a root mean square of 8.07. On their own k-mesh, these sums have 0.29 states per eV and atom at the Fermi level.", "The resistivity times λ is 7.36 × 10⁻¹⁶ Ω m² along b, 8.66 at 18° from c and 16.6 at 18° from the normal to the bc plane, with a harmonic mean of 9.63."]}, "run_times": {"this_property": ["r²SCAN single point with band energies, 14 runs (8 atoms, 405 k-points): from 12 s (bands at 320 k-points) to 38 s (bands at 1,996 k-points) on 16 vCPUs (AMD EPYC), summing to 5.3 min.", "BoltzTraP2, band interpolation and Boltzmann transport, 3 runs (8 atoms, 6 bands): from 14 s (414 irreducible k-points) to 17 s (1,278 irreducible k-points) on 4 vCPUs (AMD EPYC), summing to 48 s.", "BoltzTraP2, band interpolation and Boltzmann transport, 2 runs (8 atoms, 6 bands): 51 s (3,554 irreducible k-points) and 5.7 min (9,977 irreducible k-points) on 32 vCPUs (AMD EPYC).", "Together these used 4.9 vCPU-hours."]}}